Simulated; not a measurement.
{"formula": "Mn7F16", "space_group": "R-3", "property": "effective masses", "method": {"name": "r²SCAN+U without spin–orbit coupling or phonons, as the bare bands' conductivity masses, averaged over each edge's carriers at 300 K", "program": "The DFT code and BoltzTraP2 26.3.1"}, "notes": ["A carrier's mass is the harmonic mean over directions.", "The distance to the next band is the least at one k-point, among the states within 0.1 eV of the edge.", "The masses are averaged over magnetic domains.", "The moments are held in their order, which a real crystal may have lost at 300 K. Another order, even of nearly the same energy, can halve or double a heavy mass.", "Values are capped at 50 mₑ. A heavier mass is only rough, and the interpolation's noise can make it far too light.", "These masses can depend strongly on the U, and with the same U two codes differed by a quarter in one of our tests. Real carriers in such a crystal may hop as small polarons, which are left out.", "The remaining notes are on the crystal's structure and ground state.", "In our tests on five chlorides and bromides, the gap in r²SCAN with a U was up to 1.5 eV too narrow. We have tested no fluoride, whose gap may be several eV too narrow.", "r²SCAN+U can choose the wrong magnetic order, or give one to a crystal that really has none."], "caution": "Some of these results are doubtful; see the notes after them.", "values": {"electron_mass_mₑ": 24, "electron_masses_by_direction_mₑ": {"in the ab plane": 19, "along c": "over 50"}, "electron_density_of_states_mass_mₑ": 13, "effective_density_of_conduction_states_at_300_K_per_cm3": 1.1e+21, "distance_to_the_next_conduction_band_of_its_spin_eV": 0.0, "hole_mass_mₑ": 7.9, "hole_masses_by_direction_mₑ": {"in the ab plane": 5.8, "along c": 29}, "hole_density_of_states_mass_mₑ": 10, "effective_density_of_valence_states_at_300_K_per_cm3": 8.3e+20, "distance_to_the_next_valence_band_of_its_spin_eV": 0.01}, "structure": {"cell": {"a": 6.472, "c": 25.952}, "sites": [["Mn", "3a", 0, 0, 0], ["Mn", "18f", 0.0033, 0.3665, 0.887], ["F", "6c", 0, 0, 0.2366], ["F", "6c", 0, 0, 0.4289], ["F", "18f", 0.0173, 0.2798, 0.1379], ["F", "18f", 0.009, 0.2365, 0.9582]], "relaxed_in": "r²SCAN+U (U = 1.7 eV on Mn)", "starting_structure": "a calculated one from the Materials Project"}, "ground_state": {"method": "r²SCAN+U", "program": "dft", "energy_above_hull_meV_per_atom": 30, "magnetic_order": "antiferromagnetic"}, "notes_on_the_results": {"notes": ["Electrons: 19.0 mₑ in the ab plane and 55 along c, with a harmonic mean of 24.3. Their density-of-states mass, with all bands and valleys, is 12.8 mₑ. At the edge's own wavevector, the next band of its spin lies 0.07 eV higher. Among the states within 0.1 eV of the edge, that vertical distance falls to zero.", "The magnetic cell is twice as large as the crystal's primitive cell. That folds the bands, so the next band can be the same one, brought from another wavevector."], "on_the_method": {"known_error": "We have no test on magnets or on bands as narrow as its electrons' and holes', whose masses depend strongly on the functional and the U, and whose real carriers often hop as small polarons."}}, "run_times": {"this_property": ["r²SCAN+U single point with band energies, 9 runs (46 atoms, 60 k-points, spin-polarised): from 37 s (bands at 1 k-point) to 3.2 min (bands at 160 k-points) on 16 vCPUs (AMD EPYC), summing to 20 min.", "BoltzTraP2, band interpolation and Boltzmann transport (46 atoms, 18 bands, 389 irreducible k-points): 7 s on 4 vCPUs (AMD EPYC).", "Together these used 5.4 vCPU-hours."]}}